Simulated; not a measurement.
{"formula": "CdZnGe2P4", "space_group": "I-4", "property": "band gap", "method": {"name": "HSE06, without phonons or spin–orbit coupling, but for the values that name the coupling", "program": "dft", "known_error": "In our tests on 150 semiconductors to which it gave 1 to 4 eV, HSE06 missed the measured gap by 0.3 eV on average, and was up to about 1 eV too narrow in ionic ones."}, "notes": ["Coordinates of k are in the reciprocal axes of the conventional cell."], "structure": {"cell": {"a": 5.594, "c": 10.818}, "sites": [["Cd", "2a", 0, 0, 0], ["Zn", "2c", 0, 0.5, 0.25], ["Ge", "2b", 0, 0, 0.5], ["Ge", "2d", 0, 0.5, 0.75], ["P", "8g", 0.2311, 0.2379, 0.6302]], "relaxed_in": "r²SCAN", "starting_structure": "a calculated one from the Open Quantum Materials Database"}, "values": {"band_gap_eV": 1.85, "gap_type": "indirect", "valence_top_at": "Γ", "conduction_bottom_at": "zone-boundary point k = (0.5, 0.5, 0)", "least_direct_gap_eV": 1.91, "least_direct_gap_at": "Γ", "band_gap_with_spin_orbit_eV": 1.84}, "ground_state": {"method": "r²SCAN", "program": "dft", "energy_above_hull_meV_per_atom": 12, "band_gap_eV": 1.36, "magnetic_order": "none"}, "notes_on_the_results": {"notes": ["The gap with spin–orbit coupling is HSE06's, less the 0.01 eV that the coupling takes from the gap in r²SCAN on this structure."]}, "run_times": {"this_property": ["HSE06 single point with band energies (8 atoms, 5×5×5 k-mesh, bands at 2 k-points): 68 s on 16 vCPUs (AMD EPYC).", "r²SCAN+SOC single point with band energies (8 atoms, 4×4×4 k-mesh, with a search for the band edges): 78 s on 16 vCPUs (Intel Xeon).", "Together these used 39 vCPU-minutes.", "Of these, the runs added for a study of the band edges with spin–orbit coupling used 21 vCPU-minutes."]}}